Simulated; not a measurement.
{"formula": "Cu2SbBr6", "space_group": "C2/m", "property": "magnetic ground state among collinear orders", "method": {"name": "r²SCAN+U+rVV10 (U = 3 eV on Cu)", "program": "dft", "known_error": "It can choose the wrong order, or give one to a crystal that really has none, and on three antiferromagnets of divalent Cu in our tests, r²SCAN with a U made the strongest coupling 1.3 to 1.9 times the measured one. Its competing phases and elements may have used any of our builds. Put on one zero, their energies agreed within 0.13 meV per atom in nine of ten, but about one magnetic run in fifty ended in another state."}, "notes": ["The moments are spins alone, and a site's is that within a sphere whose radius is about 0.4 of its atom's shortest bond.", "A label such as Br1 counts that element's sites, in the structure's order.", "The values with spin–orbit coupling rest on a further run, with no atom moved and the spins started along c. All the others leave it out."], "caution": "Some of these results are doubtful; see the notes after them.", "structure": {"cell": {"a": 14.862, "b": 3.905, "c": 9.111, "beta": 98.8}, "sites": [["Cu", "4i", 0.2008, 0, 0.3907], ["Sb", "2a", 0, 0, 0], ["Br", "4i", 0.0415, 0, 0.3077], ["Br", "4i", 0.2108, 0, 0.6615], ["Br", "4i", 0.3663, 0, 0.0199]], "relaxed_in": "r²SCAN+U+rVV10 (U = 3 eV on Cu)", "starting_structure": "a calculated one from the Alexandria database"}, "values": {"magnetic_order": "ferromagnetic", "kind_of_order_is_decided_in_this_method": false, "net_moment_μB_per_formula_unit": 1.0, "magnetisation_T": 0.044, "site_moments_μB": {"Cu": 0.22, "Br1": 0.05, "Br2": 0.12, "Br3": 0.03}, "spin_polarisation_at_fermi_level_percent": -76, "with_spin_orbit": {"sizes_of_spin_moments_μB": {"Cu": 0.21}, "net_spin_moment_μB_per_formula_unit": 0.94}, "without_it_on_the_same_k_points": {"sizes_of_spin_moments_μB": {"Cu": 0.22}, "net_spin_moment_μB_per_formula_unit": 1.0}, "list_of_orders": [{"order": "parallel spins", "energy_meV_per_magnetic_atom": 0}, {"order": "spins opposed in none of the Cu–Cu pairs at 3.00 Å, all at 6.57 Å and none at 7.74 Å", "energy_meV_per_magnetic_atom": 1.1}, {"order": "spins opposed in none of the Cu–Cu pairs at 3.00 Å, all at 6.57 Å and all at 7.74 Å", "energy_meV_per_magnetic_atom": 1.1}, {"order": "spins opposed in none of the Cu–Cu pairs at 3.00 Å, none at 6.57 Å and all at 7.74 Å", "energy_meV_per_magnetic_atom": 1.5}]}, "ground_state": {"method": "r²SCAN+U+rVV10", "program": "dft", "energy_above_hull_meV_per_atom": 57}, "notes_on_the_results": {"notes": ["By their coarse meshes of k-points, the list's energies can be several meV off.", "The polarisation is averaged over about 0.1 eV, and is negative since it favours the minority spin.", "The crystal's relaxation moved far from the starting structure.", "The magnetic order is undecided, since the lowest states are too close to rank with confidence. One of them has opposed spins and no net moment, and the values are for another.", "This is the lowest state found from 17 collinear starts. The list's distances and energies, per Cu, are from rougher runs with fewer k-points, on the structure relaxed from parallel spins. With the two compared states relaxed and with the full k-points, the best other state lies 1.0 meV per Cu higher. The list leaves out further states, from +15.7 up.", "The majority spin has a gap of 2.18 eV, with the Fermi level within 0.05 eV of its lower edge.", "The crystal comes out as a metal with its U, which suits insulators: a U favours moments, and an order of charges or orbitals that would open a gap can be missed."]}}